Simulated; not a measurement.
{"formula": "Y2AuZn3", "space_group": "Fmmm", "property": "electric field gradients and quadrupole couplings", "method": {"name": "r²SCAN", "program": "dft", "known_error": "These runs use's own PAW data, which differ from the ground state's."}, "notes": ["The gradients are for atoms at rest. Vzz is the tensor's principal value of largest size. A coupling is the size of eQVzz/h, for the isotope's tabulated quadrupole moment Q (Stone, IAEA, INDC(NDS)-0833, 2021). A site's number counts its element's sites in the structure's order.", "Spin–orbit coupling is left out, which can move the gradients at and beside Au. In our tests it moved some heavy elements' by next to nothing, and Bi's in Bi₂Se₃ by over half."], "caution": "Some of these results are doubtful; see the notes after them.", "values": {"sites": {"Y1": {"Vzz_1e21_V_per_m2": 1.95, "asymmetry": 0.92}, "Y2": {"Vzz_1e21_V_per_m2": -2.51, "asymmetry": 0.59}, "Au": {"Vzz_1e21_V_per_m2": 40.0, "asymmetry": 0.06, "Vzz_axis": "along a", "isotope": "197Au", "quadrupole_coupling_size_MHz": 529, "highest_NQR_line_MHz": 265}, "Zn1": {"Vzz_1e21_V_per_m2": 10.7, "asymmetry": 0.1, "isotope": "67Zn", "quadrupole_coupling_size_MHz": 31.5, "highest_NQR_line_MHz": 9.43}, "Zn2": {"Vzz_1e21_V_per_m2": 9.02, "asymmetry": 0.06, "isotope": "67Zn", "quadrupole_coupling_size_MHz": 26.6, "highest_NQR_line_MHz": 7.97}}}, "structure": {"cell": {"a": 7.027, "b": 8.916, "c": 15.504}, "sites": [["Y", "8f", 0.25, 0.25, 0.25], ["Y", "8g", 0.2451, 0, 0], ["Au", "8i", 0, 0, 0.1671], ["Zn", "8i", 0, 0, 0.3368], ["Zn", "16m", 0, 0.2454, 0.4184]], "relaxed_in": "r²SCAN", "starting_structure": "a calculated one from the Alexandria database"}, "ground_state": {"method": "r²SCAN", "program": "dft", "energy_above_hull_meV_per_atom": 13, "magnetic_order": "none"}, "notes_on_the_results": {"notes": ["By Löwdin's projections in the DFT code, Au's d orbitals hold 9.62 electrons, and dxy + dx²−y² − (dxz + dyz)/2 − dz² is −0.03, with z along the axis of Vzz. These counts move charge from anions to cations, so they compare only between sites with like neighbours, and to about 0.03 electron. A positive imbalance makes Vzz more positive, but uneven p orbitals, which aren't counted, often outweigh it.", "The gradient at Au is less sure than the known error says. Those of linear gold(I) were 11 to 38% too small, and those of square-planar gold(III) up to 1.9 mm/s off, most of all where the measured one is near zero.", "At Y1, Y2, Zn1 and Zn2, a coarser mesh of k-points may change the gradient by up to a quarter, or by 0.04 × 10²¹ V/m² where it is small.", "Where the asymmetry is near 1, Vzz's sign and axis say little."]}, "run_times": {"this_property": ["r²SCAN single point with electric field gradients (12 atoms, 768 k-points): 54 s on 4 vCPUs (Intel Xeon).", "r²SCAN single point with electric field gradients on a coarser k-mesh as a check (12 atoms, 384 k-points): 43 s on 4 vCPUs (Intel Xeon).", "r²SCAN single point (12 atoms, 384 k-points): 17 s on 16 vCPUs (AMD EPYC).", "Together these used 11 vCPU-minutes."]}}